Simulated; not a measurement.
{"step": "CH2CH(CH)O* → CHCH(CH)O* + H*", "face": "Ir(100)", "about": "Part of a network of reactions for the thermal atomic layer deposition of Ir on itself. The slab was cut from the crystal at rev-vdW-DF2's lattice (a = 3.859 Å), and is 7.7 Å thick, with its lowest 60% of atoms held. In rev-vdW-DF2 its surface energy is 22% above that of the lowest face that was tried, (111). In rev-vdW-DF2's tests of this slab with Cl, CO and an adatom, a finer k-mesh than the energies' moved an energy of adsorption by up to 0.009 eV (0.5%), a wider cell (where the site was the same) by 0.02 eV (0.9%), and more held layers by 0.06 eV (3.3%), where the percentages are of those energies' mean size. This face is as it was cut. A real clean Ir(100) takes on a denser, nearly hexagonal top layer, which many adsorbates undo, and which wasn't calculated.", "method": "Plane-wave PAW DFT in our DFT code. rev-vdW-DF2 made the structures and vibrations, from starts that learned potentials proposed, and r²SCAN+rVV10, optB88-vdW and RPBE are single points on those structures. optB88-vdW is close kin to rev-vdW-DF2, so their agreement shows little, and RPBE has no dispersion, so it binds large fragments too weakly. A star marks what is adsorbed. Each fragment is alone in its cell on a clean face, where a film that grows is crowded and rough. Energies are electronic, with no zero-point energy unless they say so. The slab is Ir80, with its lowest 48 atoms held, in a cell of 1.19 nm² by 25 Å, with a dipole correction. Its k-mesh is 2×2 shifted for structures and 3×3 shifted for energies, which are extrapolated from a Gaussian smearing of 0.2 eV. Each energy had a search for lower electronic states. rev-vdW-DF2's also tested for a magnet, and the other methods have spin only where it found one. Wavenumbers are with the slab held still, so by the reduced mass the stretch of a bond to one of its atoms is too low, by up to about half where that atom is much the lighter. Reactants and products are each at their lowest found, and apart, from runs that aren't among those timed here. Atoms count as bonded within 1.22 times the sum of their covalent radii plus 0.1 Å, and hollows of different stacking aren't told apart.", "search": "The learned potential PET-MAD began 18 scans and 40 guesses with the bonds half made, and refined the lowest, which it also tried at 24 other places. Another learned potential climbed from 32 copies of the lowest tops. DFT tried 4 of the lowest paths, and a lower one may exist. Moves between sites and conformers are taken to be faster than the step. One calculator jumped between all these structures, which is the likely cause of any warning on its trajectory's energy.", "known_errors": ["Against 15 barriers of small molecules on Ru, Rh, Ir and NiAl, derived from measurements (three are those of functionals that match molecular beams, one of them RPBE), the mean absolute error was 0.41 eV (46% of the mean size) in rev-vdW-DF2, 0.50 (55%) in r²SCAN+rVV10, 0.35 (39%) in optB88-vdW and 0.16 (18%) in RPBE. On average rev-vdW-DF2 put the 7 from the gas 0.56 eV (77%) too low, the 5 splittings on the surface 0.29 eV (31%) too low and the 3 recombinations 0.28 eV (22%) too high. In rev-vdW-DF2, 29 differences between them of over 0.2 eV (0.87 on average) were 58% off, and 86% had the right sign. So rev-vdW-DF2 missed our pass mark (0.2 eV and 25%, with differences under 50% off and 85% right in sign). RPBE met it. Trends between faces are barely tested. No measured case had a halogen, a precursor or a large ligand, or was on Mo or a silicide.", "A random 162 steps were searched again on PET-MAD alone, about three times as hard and from another seed. In rev-vdW-DF2 its top was over 0.1 eV lower (about 14% of a typical barrier) in 24, and that much higher in 11. Only 10 of the lower ones were converged saddles that lead to the products, and those were at most 0.5 eV lower.", "As a test of the program alone, VASP made r²SCAN+rVV10 single points on the same structures for 1099 steps of smaller fragments without spin. Its barriers differed from our DFT code's by a mean 0.004 eV (0.6% of their mean size), and by at most 0.03."], "outcome": "The top is a saddle that was converged on DFT's forces, with a negative curvature along its mode. DFT relaxations from its two sides gave the structures before and after it. Those could stop at 0.05 eV/Å, so either may be a shelf and no true minimum.", "top_above_the_reactants_eV": {"rev-vdW-DF2": 0.67, "r²SCAN+rVV10": 0.71, "optB88-vdW": 0.76, "RPBE": 0.64, "range": "0.12 eV, 17% of their mean size (0.09 eV without RPBE)"}, "reaction_energy_eV": {"rev-vdW-DF2": -0.05, "r²SCAN+rVV10": -0.06, "optB88-vdW": 0.03, "RPBE": -0.06, "range": "0.09 eV, of values near zero (0.09 eV without RPBE)", "signs": "too near zero to tell"}, "rates": {"about": "By transition-state theory, at kT/h over the highest in free energy of the top and the two sides, with no tunnelling, diffusion or count of equivalent paths. Where two fragments meet, a constant is per site, and is to be multiplied by both coverages. The adsorbate's atoms vibrate harmonically on a rigid slab, with imaginary modes and those under 50 cm⁻¹ raised to that, which understates the entropy of what is loosely bound.", "°C": [200, 300, 400], "forward": {"rev-vdW-DF2_zero_point_change_to_the_top_eV": -0.16, "rev-vdW-DF2_prefactor_over_the_top_at_300_°C_per_s": "1.1e+13", "log10_rate_constant_per_s": {"rev-vdW-DF2": [7.4, 8.5, 9.2], "r²SCAN+rVV10": [7.1, 8.2, 9.0], "optB88-vdW": [6.5, 7.7, 8.6], "RPBE": [7.8, 8.8, 9.5], "range": [1.3, 1.1, 0.9], "range_without_RPBE": [0.9, 0.8, 0.6]}}, "backward": {"rev-vdW-DF2_zero_point_change_to_the_top_eV": 0.01, "rev-vdW-DF2_prefactor_over_the_top_at_300_°C_per_s": "8.2e+12", "log10_rate_constant_per_s": {"rev-vdW-DF2": [5.1, 6.5, 7.5], "r²SCAN+rVV10": [4.6, 6.1, 7.1], "optB88-vdW": [5.1, 6.5, 7.5], "RPBE": [5.3, 6.6, 7.6], "range": [0.7, 0.5, 0.5], "range_without_RPBE": [0.5, 0.4, 0.4]}}}, "in_rev-vdW-DF2": {"apart": {"CH2CH(CH)O*": "C to 2 Ir; C to 1 Ir; O to 2 Ir", "CHCH(CH)O*": "C to 2 Ir (×2); O to 1 Ir", "H*": "H to 2 Ir"}, "along_the_path": {"before": {"eV_against_the_top_on_the_structures_mesh": -0.02, "parting_C5–H6_Å": 1.24, "bonded": "C to 2 Ir (×2); H to 1 Ir; O to 1 Ir"}, "top": {"eV_against_the_top_on_the_structures_mesh": 0.0, "parting_C5–H6_Å": 1.42, "bonded": "C to 2 Ir (×2); H to 1 Ir; O to 1 Ir"}, "after": {"eV_against_the_top_on_the_structures_mesh": -0.67, "parting_C5–H6_Å": 2.67, "bonded": "C to 2 Ir (×2); H to 2 Ir; O to 1 Ir"}}, "at_the_top": {"bonds_to_the_slab_Å": {"C1–Ir(s)": [2.0, 2.18], "C5–Ir(s)": [2.13, 2.15], "H6–Ir(s)": [1.67], "O8–Ir(s)": [1.97]}, "own_bonds_Å": {"C1–H2": 1.1, "C1–C3": 1.53, "C3–H4": 1.11, "C3–C5": 1.54, "C5–H7": 1.1, "C3–O8": 1.4}, "bader_charge_e": -0.65, "bader_charges_e": {"C1": -0.25, "H2": 0.06, "C3": 0.56, "H4": 0.04, "C5": -0.25, "H6": 0.04, "H7": 0.07, "O8": -0.92}, "work_function_eV": {"clean": 5.81, "with_it": 5.29}, "d_band_centre_of_the_bonded_atoms_when_clean_eV": -2.02, "largest_move_of_a_slab_atom_Å": 0.23, "wavenumbers_cm-1": "576i 180 205 308 414 450 461 522 568 604 688 768 864 902 979 989 1075 1162 1176 1276 1894 2911 2992 3002", "structure_Å": "C1 0.00 0.00 1.67; H2 -0.04 -0.87 2.34; C3 -0.19 1.36 2.35; H4 -0.20 1.30 3.45; C5 -1.61 1.54 1.75; H6 -1.89 2.92 1.76; H7 -2.42 1.32 2.46; O8 0.73 2.36 2.01; Ir(s) -1.63 0.03 0.23; Ir(s) 1.12 -0.03 0.02; Ir(s) -1.73 2.88 0.10; Ir(s) 1.09 2.77 0.11"}}, "run_times": ["a search for a fragment's poses with the learned potential PET-MAD (88 atoms): 731 s on 16 vCPUs (Intel Xeon).", "a search for a step's saddles with the learned potential PET-MAD (88 atoms): 496 s on 16 vCPUs (Intel Xeon).", "rev-vdW-DF2 search for a saddle and its ends in our DFT code, with the learned potential PET-MAD choosing the steps, 2 runs (88 atoms): 418 to 946 s each on 16 vCPUs (AMD EPYC).", "rev-vdW-DF2 relaxation of a slab in our DFT code (80 atoms): 58 s on 16 vCPUs (Intel Xeon).", "rev-vdW-DF2 single point on a slab in our DFT code, with a search for lower electronic states, 3 runs (80 to 88 atoms): 29 to 1,748 s each on 16 vCPUs (AMD EPYC, Intel Xeon).", "r²SCAN+rVV10 single point on a slab in our DFT code, with a search for lower electronic states, 2 runs (80 to 88 atoms): 193 to 228 s each on 16 vCPUs (AMD EPYC).", "optB88-vdW single point on a slab in our DFT code, with a search for lower electronic states, 2 runs (80 to 88 atoms): 49 to 102 s each on 16 vCPUs (AMD EPYC).", "RPBE single point on a slab in our DFT code, with a search for lower electronic states, 2 runs (80 to 88 atoms): 56 to 63 s each on 16 vCPUs (AMD EPYC).", "searches for saddles and their ends with a learned potential, and not DFT (88 atoms): 23 s on one shared H100.", "rev-vdW-DF2 force constants of an adsorbate by finite differences in our DFT code, 2 runs (88 atoms): 610 to 1,901 s each on 16 vCPUs (AMD EPYC, Intel Xeon)."]}